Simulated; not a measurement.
{"formula": "LiCrGe2O6", "space_group": "P2_1/c", "property": "the elastic constants, and the bulk, shear and Young's moduli", "method": {"name": "small strains, starting from the crystal as relaxed in r²SCAN+D4", "program": "our DFT code", "run_in": "r²SCAN+D4", "as_run": ["Our DFT code strained the relaxed crystal, in r²SCAN+D4."], "in_general": "The cell is strained slightly along each independent direction, its atoms are relaxed, and the elastic constants are read from the stresses, in the ground state's own method and magnetic order. The moduli are Hill's means for a dense polycrystal at 0 K. They say how a perfect crystal gives at first, and nothing of when it yields or breaks. Our DFT code, VASP or ABINIT gives the forces and stresses, and our own scripts fit the constants to them. Outside our DFT code they also relax the atoms, and they correct VASP's stress for its cutoff."}, "notes": ["Our DFT code strained the relaxed crystal, in r²SCAN+D4."], "structure": {"cell": {"a": 9.515, "b": 8.694, "c": 5.315, "beta": 103.02}, "sites": [["Li", "4e", 0.2428, 0.0107, 0.4589], ["Cr", "4e", 0.2484, 0.6601, 0.4575], ["Ge", "4e", 0.0554, 0.1584, 0.8276], ["Ge", "4e", 0.4527, 0.1553, 0.2292], ["O", "4e", 0.1136, 0.1848, 0.1642], ["O", "4e", 0.133, 0.5054, 0.2407], ["O", "4e", 0.1353, 0.6674, 0.738], ["O", "4e", 0.3575, 0.6658, 0.1797], ["O", "4e", 0.3816, 0.2061, 0.4966], ["O", "4e", 0.3852, 0.5267, 0.6686]], "relaxed_in": "r²SCAN+D4", "starting_structure": "a measured one from the Crystallography Open Database"}, "values": {"bulk_modulus_in_GPa": 113, "shear_modulus_in_GPa": 64, "Young's_modulus_in_GPa": 162}, "notes_on_the_results": {"notes": ["Elastic constants in GPa (atoms relaxed under strains of about 1%, x along a and y in the plane of a and b): C₁₁ = 209, C₁₂ = 87.8, C₁₃ = 73.1, C₂₂ = 185, C₂₃ = 63.9, C₃₃ = 179, C₄₄ = 63.4, C₅₅ = 73.1, C₆₆ = 72.4, C₁₅ = 8.4, C₂₅ = 2.7, C₃₅ = −7.8, C₄₆ = 4.0.", "A polycrystal, by Hill's mean: bulk modulus 113 GPa, shear modulus 64.2 GPa, Young's modulus 162 GPa, Poisson's ratio 0.26.", "A scan of these strained cells with the program dftd4 found no sharp step in D4."]}, "run_times": {"this_calculation": ["Our DFT code, r²SCAN+D4 relaxation in a fixed cell for the elastic constants, 9 runs (40 atoms, 54 k-points, spin-polarised): from 76 s (2 steps) to 4.3 min (6 steps) on 16 vCPUs, summing to 25 min.", "dftd4, D4 dispersion coefficients under strain (40 atoms): 4 s on 4 vCPUs (Intel Xeon).", "Together these used 6.6 vCPU-hours."]}}